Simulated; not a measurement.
{"formula": "HgZr2Br4", "space_group": "C2/m", "property": "electric field gradients and quadrupole couplings", "method": {"name": "r²SCAN+rVV10", "program": "dft", "known_error": "These runs use's own PAW data, which differ from the ground state's."}, "notes": ["The gradients are for atoms at rest. Vzz is the tensor's principal value of largest size. A coupling is the size of eQVzz/h, for the isotope's tabulated quadrupole moment Q (Stone, IAEA, INDC(NDS)-0833, 2021). A site's number counts its element's sites in the structure's order.", "Spin–orbit coupling is left out, which can move the gradients at and beside Hg. In our tests it moved some heavy elements' by next to nothing, and Bi's in Bi₂Se₃ by over half.", "We haven't compared a gradient at Hg with measurement, so the known error doesn't cover it."], "caution": "The crystal's structure or ground state is in some doubt; see the notes after the results.", "values": {"sites": {"Hg": {"Vzz_1e21_V_per_m2": -6.55, "asymmetry": 0.72, "Vzz_axis": "along b (towards a neighbouring Hg)", "isotope": "201Hg", "quadrupole_coupling_size_MHz": 61.3, "highest_NQR_line_MHz": 33.2}, "Zr": {"Vzz_1e21_V_per_m2": -2.16, "asymmetry": 0.12, "isotope": "91Zr", "quadrupole_coupling_size_MHz": 9.21, "highest_NQR_line_MHz": 2.75}, "Br1": {"Vzz_1e21_V_per_m2": 7.25, "asymmetry": 0.22, "isotope": "79Br", "quadrupole_coupling_size_MHz": 54.1, "highest_NQR_line_MHz": 27.3}, "Br2": {"Vzz_1e21_V_per_m2": 7.05, "asymmetry": 0.08, "isotope": "79Br", "quadrupole_coupling_size_MHz": 52.7, "highest_NQR_line_MHz": 26.4}}}, "structure": {"cell": {"a": 18.86, "b": 3.464, "c": 6.436, "beta": 90.46}, "sites": [["Hg", "2a", 0, 0, 0], ["Zr", "4i", 0.253, 0, 0.3052], ["Br", "4i", 0.1407, 0, 0.5741], ["Br", "4i", 0.3319, 0, 0.9259]], "relaxed_in": "r²SCAN+rVV10", "starting_structure": "a calculated one from the Alexandria database"}, "ground_state": {"method": "r²SCAN+rVV10", "program": "dft", "energy_above_hull_meV_per_atom": 81, "magnetic_order": "none"}, "notes_on_the_results": {"notes": ["The remaining notes are on the crystal's structure and ground state.", "The crystal's relaxation moved far from the starting structure.", "At its size, the gap in r²SCAN+rVV10 is typically 20 to 40% too narrow, by our tests, and can be under half the real one."]}, "run_times": {"this_property": ["r²SCAN+rVV10 single point with electric field gradients (7 atoms, 225 k-points): 35 s on 4 vCPUs (Intel Xeon)."]}}